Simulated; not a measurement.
{"formula": "InP3O9", "space_group": "Cc", "property": "Pockels effect", "method": {"name": "r²SCAN perturbation theory for χ⁽²⁾, the Raman tensors, the Born charges and the vibrations at Γ, in a clamped cell at 0 K and at low optical frequency", "program": "The DFT code, with our own scripts for combining those by Veithen, Gonze and Ghosez's formula", "known_error": "In our tests on ten bulk crystals with gaps over 1.5 eV in r²SCAN, a main entry was typically 16% from the measured one and 0.6 to 1.3 times it, but three or four times off against films of AlN and GaN, and other entries were rougher."}, "notes": ["r is in Voigt's notation, with x along a, y along b and z normal to both. Symmetry gives the entries that aren't listed, and all change sign in the inverted crystal.", "Each largest value is over all polarisations of the light and directions of the field. The field's sense, which isn't given, is the one that makes r positive, and its parts' signs follow that.", "A field E changes the refractive index n by −n³rE/2.", "The electrons' and the ions' parts are given for the six largest entries only.", "The remaining notes are on the crystal's structure and ground state.", "The gap in r²SCAN is typically 20 to 30% too narrow, by our tests."], "values": {"largest_r_pm_per_V": 0.99, "largest_n3r_pm_per_V": 4.04, "largest_n3r_over_the_permittivity_along_the_field_pm_per_V": 0.76, "of_the_largest_r": {"light_polarised": "along b", "field": "at θ = 22° from z and φ = 0° from x", "electrons_part_pm_per_V": 0.46, "ions_part_pm_per_V": 0.53, "clamped_permittivity_along_the_field": 5.31, "vibrations_that_give_most": [{"frequency_cm-1": 167, "part_pm_per_V": 0.35, "kinetic_energy": "49% on O and 46% on In"}, {"frequency_cm-1": 281, "part_pm_per_V": 0.32, "kinetic_energy": "67% on O, 16% on In and 16% on P"}, {"frequency_cm-1": 116, "part_pm_per_V": -0.19, "kinetic_energy": "62% on O, 25% on P and 13% on In"}]}, "r_pm_per_V": {"r23": 0.92, "r42": 0.5, "r21": 0.37, "r33": -0.32, "r11": 0.26, "r51": -0.22, "r62": 0.08, "r53": -0.08, "r13": -0.06, "r31": 0.04}, "electrons_parts_pm_per_V": {"r23": 0.47, "r42": 0.48, "r21": 0.05, "r33": -0.47, "r11": 0.11, "r51": -0.1}, "ions_parts_pm_per_V": {"r23": 0.44, "r42": 0.01, "r21": 0.32, "r33": 0.15, "r11": 0.15, "r51": -0.11}, "refractive_indices_for_light_polarised": {"at θ = 20° from z and φ = 0° from x": 1.586, "along b": 1.599, "at θ = 70° from z and φ = 180° from x": 1.607}}, "structure": {"cell": {"a": 13.616, "b": 6.611, "c": 9.703, "beta": 127.56}, "sites": [["In", "4a", 0, 0.2352, 0], ["P", "4a", 0.1447, 0.1045, 0.8289], ["P", "4a", 0.2438, 0.4291, 0.7293], ["P", "4a", 0.355, 0.0835, 0.671], ["O", "4a", 0.0367, 0.1198, 0.831], ["O", "4a", 0.1359, 0.0478, 0.2086], ["O", "4a", 0.1605, 0.4167, 0.0973], ["O", "4a", 0.1685, 0.3211, 0.785], ["O", "4a", 0.2599, 0.2599, 0.6267], ["O", "4a", 0.27, 0.073, 0.0189], ["O", "4a", 0.3661, 0.4944, 0.8902], ["O", "4a", 0.397, 0.0142, 0.3372], ["O", "4a", 0.4523, 0.1621, 0.6598]], "relaxed_in": "r²SCAN", "starting_structure": "a calculated one from the Materials Project"}, "ground_state": {"method": "r²SCAN", "program": "dft", "energy_above_hull_meV_per_atom": 0, "magnetic_order": "none"}, "notes_on_the_results": {"notes": ["The electrons' response keeps r²SCAN's own gap, which is about 5.4 eV on its k-mesh, though a mesh can miss the band edges. The cell is clamped, as above its acoustic resonances, so the part that a piezoelectric strain adds is left out.", "The product n³r is largest for about the same light and field as r.", "The ratio of n³r to the clamped permittivity along the field is largest for about the same light and field as r."]}, "run_times": {"this_property": ["r²SCAN DFPT Raman tensors and χ⁽²⁾ with their ground state (26 atoms, 18 k-points, further k-points of its own for the field's response): 53 s on 16 vCPUs (AMD EPYC).", "r²SCAN DFPT Γ-point phonons, permittivity and Born charges with their ground state (26 atoms, 36 k-points, further k-points of its own for the field's response): 65 s on 16 vCPUs (AMD EPYC).", "Together these used 31 vCPU-minutes."]}}